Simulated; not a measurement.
{"formula": "AsP", "space_group": "R-3m", "property": "electric field gradients and quadrupole couplings", "method": {"name": "r²SCAN+rVV10", "program": "dft", "known_error": "In our tests on 74 crystals, 83 quadrupole couplings of various elements lay typically 10% from the measured ones, and within 25% four times in five, though small ones can be far off."}, "notes": ["The gradients are for atoms at rest. Vzz is the tensor's principal value of largest size. A coupling is the size of eQVzz/h, for the isotope's tabulated quadrupole moment Q (Stone, IAEA, INDC(NDS)-0833, 2021)."], "caution": "Some of these results are doubtful; see the notes after them.", "structure": {"cell": {"a": 3.534, "c": 22.62}, "sites": [["As", "6c", 0, 0, 0.0962], ["P", "6c", 0, 0, 0.3743]], "relaxed_in": "r²SCAN+rVV10", "starting_structure": "a calculated one from the Alexandria database"}, "values": {"sites": {"As": {"Vzz_1e21_V_per_m2": -11.3, "asymmetry": 0.0, "Vzz_axis": "along c", "isotope": "75As", "quadrupole_coupling_size_MHz": 85.2, "highest_NQR_line_MHz": 42.6}, "P": {"Vzz_1e21_V_per_m2": -2.81, "asymmetry": 0.0}}}, "ground_state": {"method": "r²SCAN+rVV10", "program": "dft", "energy_above_hull_meV_per_atom": 47, "magnetic_order": "none"}, "notes_on_the_results": {"notes": ["By Löwdin's projections, As's p orbital along the axis of Vzz holds 1.23 electrons, and the two across it 0.98 each on average. These counts move charge from anions to cations, so they compare only between sites with like neighbours, and to about 0.03 electron. In our tests such counts followed large changes of a gradient, but not always those of about 10%.", "At P, a coarser mesh of k-points may change the gradient by up to a quarter, or by 0.04 × 10²¹ V/m² where it is small.", "The remaining notes are on the crystal's structure and ground state.", "Another structure of this formula, one from the Materials Project in space group C2/m, lies 22 meV per atom below the crystal."]}, "run_times": {"this_property": ["r²SCAN+rVV10 single point with electric field gradients, 2 runs (4 atoms): 7 s (6,125 k-points) and 16 s (16,000 k-points) on 16 vCPUs (AMD EPYC).", "r²SCAN+rVV10 single point (4 atoms, 2,700 k-points): 21 s on 4 vCPUs (AMD EPYC).", "Together these used 7.5 vCPU-minutes."]}}